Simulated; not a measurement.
{"formula": "Zn2VO3(PO4)", "space_group": "Cm", "property": "Seebeck coefficient against doping and temperature", "of": {"carriers": "electrons"}, "method": {"name": "Boltzmann equation at a constant relaxation time, on r²SCAN's bands with spin–orbit coupling", "program": "The DFT code and BoltzTraP2 26.3.1", "known_error": "In our only tests with gaps over 1 eV in r²SCAN, on three oxides and TiCoSb, whose gaps reach 2.2 eV, it fell short of all 14 measured coefficients, typically by a third."}, "notes": ["BoltzTraP2 interpolated the bands from 156 k-points that symmetry leaves distinct, and misses further points near the edges by about 1 meV.", "Each mass is that of one parabolic band with as many electrons and the same conductivity or Seebeck coefficient.", "The values without an axis are for grains of all orientations side by side. In so low a symmetry the axes are the conductivity's principal ones, which are found anew at each doping and temperature.", "While one sign of carrier conducts, the coefficient depends on how the relaxation time changes with energy, and not on its length. The second set of values has scattering in proportion to the density of states, which in doped crystals missed measurements by more, nearly always falling short, and sometimes had the wrong sign.", "Doping only moves the Fermi level in the static crystal's bands, which is crude at 10²¹ per cm³. Phonon drag and polarons are left out, and whether the crystal can be so doped or so heated isn't calculated.", "The remaining notes are on the crystal's structure and ground state.", "In our tests on thirteen oxides of pentavalent V, the gap in r²SCAN was from 13% narrower than the measured one to 30% wider, and more often wider."], "caution": "Some of these results are doubtful; see the notes after them.", "values": {"net_doping_per_cm3": [1e+18, 1e+19, 1e+20, 1e+21], "seebeck_coefficient_microvolt_per_K": {"300 K": [-730, -532, -334, -151], "600 K": [-805, -607, -409, -213], "900 K": [-836, -638, -439, -241]}, "seebeck_coefficient_with_scattering_by_density_of_states_microvolt_per_K": {"300 K": [-677, -479, -283, -101], "600 K": [-764, -565, -368, -178], "900 K": [-809, -611, -413, -218]}, "seebeck_coefficient_by_axis_microvolt_per_K": {"best conducting": {"300 K": [-734, -535, -339, -157], "600 K": [-811, -613, -415, -219], "900 K": [-838, -640, -441, -242]}, "second": {"300 K": [-706, -507, -310, -123], "600 K": [-780, -582, -388, -231], "900 K": [-852, -654, -455, -256]}, "third": {"300 K": [-762, -563, -366, -175], "600 K": [-822, -623, -421, -184], "900 K": [-814, -615, -417, -220]}}, "conductivity_over_relaxation_time_1e18_per_ohm_m_s": {"300 K": [0.0043, 0.043, 0.43, 4.0], "600 K": [0.0034, 0.034, 0.33, 3.2], "900 K": [0.0027, 0.027, 0.27, 2.5]}, "conductivity_over_relaxation_time_by_axis_1e18_per_ohm_m_s": {"best conducting": {"300 K": [0.0053, 0.053, 0.53, 5.0], "600 K": [0.0043, 0.043, 0.43, 4.1], "900 K": [0.0035, 0.035, 0.35, 3.4]}, "second": {"300 K": [0.0047, 0.047, 0.46, 3.8], "600 K": [0.0029, 0.029, 0.29, 2.8], "900 K": [0.0025, 0.025, 0.25, 2.4]}, "third": {"300 K": [0.0029, 0.029, 0.3, 3.1], "600 K": [0.0028, 0.028, 0.28, 2.5], "900 K": [0.0021, 0.021, 0.2, 1.9]}}, "fermi_level_above_the_conduction_band_bottom_eV": {"300 K": [-0.16, -0.1, -0.04, 0.04], "600 K": [-0.38, -0.26, -0.14, -0.01], "900 K": [-0.61, -0.43, -0.25, -0.06]}, "conductivity_mass_in_electron_masses": {"300 K": [6.5, 6.5, 6.6, 7.1], "600 K": [8.4, 8.4, 8.4, 8.9], "900 K": [10, 10, 11, 11]}, "seebeck_mass_in_electron_masses": {"300 K": [6.2, 6.2, 6.2, 6.2], "600 K": [5.6, 5.6, 5.6, 5.4], "900 K": [4.7, 4.7, 4.7, 4.5]}, "highest_power_factor_over_relaxation_time_1e10_W_per_m_K2_s": {"300 K": 9.1, "600 K": 14, "900 K": 15}, "doping_at_that_power_factor_per_cm3": {"300 K": 9e+20, "600 K": 1e+21, "900 K": 1e+21}, "seebeck_coefficient_at_that_power_factor_microvolt_per_K": {"300 K": -156, "600 K": -213, "900 K": -241}, "gap_of_these_bands_eV": 2.65}, "structure": {"cell": {"a": 6.43, "b": 8.359, "c": 4.78, "beta": 104.33}, "sites": [["Zn", "4b", 0, 0.1913, 0], ["V", "2a", 0.2612, 0, 0.596], ["P", "2a", 0.7231, 0, 0.4063], ["O", "2a", 0.1135, 0, 0.2444], ["O", "2a", 0.5249, 0, 0.5378], ["O", "2a", 0.9164, 0, 0.6752], ["O", "4b", 0.221, 0.3487, 0.2261], ["O", "4b", 0.2645, 0.1706, 0.7902]], "relaxed_in": "r²SCAN", "starting_structure": "a calculated one from the Open Quantum Materials Database"}, "ground_state": {"method": "r²SCAN", "program": "dft", "energy_above_hull_meV_per_atom": 6, "magnetic_order": "none"}, "notes_on_the_results": {"notes": ["The electrons are so heavy that they may hop rather than move in bands, which the calculation assumes.", "The bands have a gap of 2.65 eV, against a gap of 2.65 eV without spin–orbit coupling.", "Within 0.3 eV of their bottom, the conduction bands have minima at Γ (one valley) and at a point near k = (0.64, 0, 0) (2 valleys, 0.29 eV higher). Here k is in the reciprocal axes of the conventional cell. Valleys with a barrier of under 15 meV between them count as one.", "The highest power factor is sought among the dopings of 10¹⁷ to 10²¹ per cm³ that give the coefficient the carriers' own sign, and leave the Fermi level within 0.5 eV of the gap. At 600 and 900 K it is still rising at one of those limits."]}, "run_times": {"this_property": ["r²SCAN+SOC single point with band energies, 2 runs (11 atoms, 80 k-points): 21 s (bands at 99 k-points) and 23 s (bands at 97 k-points) on 16 vCPUs (Intel Xeon).", "BoltzTraP2, band interpolation and Boltzmann transport (11 atoms, 14 bands, 156 irreducible k-points): 7 s on 4 vCPUs (Intel Xeon).", "BoltzTraP2, band interpolation and search for valleys (11 atoms, 14 bands, 156 irreducible k-points): 3 s on 4 vCPUs (Intel Xeon).", "Together these used 12 vCPU-minutes."]}}